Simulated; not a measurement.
{"formula": "Sr7SnN6", "space_group": "Pbcn", "property": "relaxed structure and formation energy", "method": {"name": "r²SCAN", "program": "dft", "known_error": "On compounds other than oxides and halides in our tests, it missed measured formation enthalpies by 0.06 eV per atom and volumes by 1.6% on average. Its competing phases and elements may have used any of our builds. Put on one zero, their energies agreed within 0.13 meV per atom in nine of ten, but about one magnetic run in fifty ended in another state."}, "notes": ["The values with spin–orbit coupling rest on a further run, with no atom moved. All the others leave it out.", "The hull is built from a list of measured and predicted phases of these elements, in the same method. Most of those were relaxed by a learned potential and then loosely by DFT, which in a few left the potential's cell as it was.", "A label such as Sr1 counts that element's sites, in the structure's order.", "The formation energy is relative to fcc Sr (ferromagnetic in r²SCAN, unlike the real metal; the moments lower that metal by about 8 meV per Sr atom), grey Sn and N₂ molecules.", "Our list of phases has no other structure of this formula, so none was compared.", "The relaxed crystal is itself among the listed phases, one from the Materials Project.", "The gap in r²SCAN is typically 20 to 30% too narrow, by our tests."], "values": {"formation_energy_eV_per_atom": -0.686, "energy_above_hull_meV_per_atom": 28, "cohesive_energy_eV_per_atom": 3.87, "band_gap_eV": 1.45, "gap_is_direct": false, "least_direct_gap_eV": 1.5, "density_g_per_cm3": 4.92, "volume_Å3_per_atom": 19.66, "magnetic_order": "none", "formation_energy_with_spin_orbit_eV_per_atom": -0.685, "band_gap_with_spin_orbit_eV": 1.45, "least_direct_gap_with_spin_orbit_eV": 1.5, "dimensions_of_bonding": 3, "is_polar": false, "nearest_neighbours_Å": {"Sn–N": 2.09, "Sr–N": 2.44}, "neighbours": {"Sr1": "4 N (2 at 2.66 and 2 at 2.72 Å) [SrN₄, with angles of 77, 79, 127 and 128°]", "Sr2": "5 N (4 at 2.50 to 2.82 and 1 at 3.26 Å) and 1 Sr at 3.23 Å [1 more N at 3.73 Å]", "Sr3": "5 N at 2.44 to 3.14 Å", "Sr4": "5 N at 2.52 to 2.88 Å [distorted SrN₅ square pyramid]", "Sn": "4 N (2 at 2.09 and 2 at 2.11 Å) [SnN₄ tetrahedron]", "N1": "1 Sn at 2.09 Å and 6 Sr at 2.50 to 3.26 Å", "N2": "1 Sn at 2.11 Å and 5 Sr at 2.44 to 2.82 Å", "N3": "6 Sr at 2.52 to 2.69 Å"}, "shortest_distances_of_other_pairs_Å": {"Sr–Sn": 3.29}, "lowest_mixture_of_other_formulas": [{"formula": "SrN", "space_group": "C2/m", "share_of_atoms": 0.571, "formation_energy_eV_per_atom": -0.679, "structure_is_from": "the Materials Project"}, {"formula": "Sr7Sn3N2", "space_group": "Pmna", "share_of_atoms": 0.286, "formation_energy_eV_per_atom": -0.811, "structure_is_from": "OQMD"}, {"formula": "SrN2", "space_group": "I4/mmm", "share_of_atoms": 0.143, "formation_energy_eV_per_atom": -0.654, "structure_is_from": "the Materials Project"}], "energy_above_that_mixture_meV_per_atom": 28}, "structure": {"cell": {"a": 11.758, "b": 6.643, "c": 14.096}, "sites": [["Sr", "4c", 0, 0.0612, 0.25], ["Sr", "8d", 0.0355, 0.2308, 0.5212], ["Sr", "8d", 0.2079, 0.3976, 0.1149], ["Sr", "8d", 0.2337, 0.3437, 0.8723], ["Sn", "4c", 0, 0.5661, 0.25], ["N", "8d", 0.0573, 0.3819, 0.3601], ["N", "8d", 0.1336, 0.2471, 0.7038], ["N", "8d", 0.165, 0.0931, 0.9938]], "relaxed_in": "r²SCAN", "before_relaxation": {"source": "a calculated one from the Materials Project", "space_group": "Pbcn", "cell": {"a": 11.987, "b": 6.72, "c": 14.105}, "sites": [["Sr", "4c", 0, 0.0532, 0.25], ["Sr", "8d", 0.0357, 0.2292, 0.5183], ["Sr", "8d", 0.2123, 0.3964, 0.1163], ["Sr", "8d", 0.232, 0.3419, 0.8719], ["Sn", "4c", 0, 0.5557, 0.25], ["N", "8d", 0.0679, 0.3695, 0.3557], ["N", "8d", 0.1305, 0.2562, 0.6999], ["N", "8d", 0.163, 0.0933, 0.9948]]}}, "notes_on_the_results": {"notes": ["DFT reaches this structure both by itself and after a learned potential has taken the relaxation's first steps. No distortion of lower symmetry was looked for, except any that an order of spins or orbitals brings, so the crystal may be unstable against one.", "Through its 4 to 5 N, each Sr shares edges with 0 to 7 Sr and 1 to 2 Sn, and corners with 10 to 18 Sr (Sr–N–Sr 81 to 168°) and 0 to 1 Sn. Through its 4 N, Sn shares edges with 8 Sr, and corners with 6 Sr.", "No moments survive from a start with parallel spins.", "The band gap is indirect, from a point near k = (0, 0.33, 0) to Γ. The least direct gap lies at Γ. Here k is in the reciprocal axes of the conventional cell."]}, "run_times": {"relaxation_and_ground_state": ["The learned potential PET-MAD, first guess at the structure, which DFT may not use (56 atoms): 18 s on 4 vCPUs (AMD EPYC).", "r²SCAN single point, 3 runs (56 atoms): from 13 s to 19 s (both of those: 8 k-points, spin-polarised) on 16 vCPUs (AMD EPYC), summing to 47 s.", "r²SCAN single point (56 atoms, 8 k-points): 19 s on 4 vCPUs (AMD EPYC).", "r²SCAN relaxation, 2 runs (56 atoms, 8 k-points): 18 s (5 steps) and 26 s (6 steps) on 16 vCPUs.", "r²SCAN single point with band energies, 2 runs (56 atoms, 8 k-points): 34 s (bands at 48 k-points) and 36 s (bands at 15 k-points) on 16 vCPUs.", "r²SCAN+SOC single point with band energies (56 atoms, 8 k-points, bands at 12 k-points): 51 s on 16 vCPUs (AMD EPYC).", "Together these used 59 vCPU-minutes."]}}